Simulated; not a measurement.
{"formula": "Sr2MgPt3Zn4", "space_group": "P-4m2", "property": "optical response and colour of a metal", "method": {"name": "r²SCAN", "program": "dft", "known_error": "In our tests on 21 metals, its reflectance near 633 nm missed the measured one by 4 percentage points in the median, but by 19 to 28 in copper, TiN and AuAl₂, and in an earlier test by 38 in VN."}, "notes": ["The spectrum is that of independent particles, without local fields or spin–orbit coupling. The free electrons' damping isn't calculated, but taken as 0.1 eV. The transitions between bands are smeared by 0.1 eV, and their lifetimes, which would smooth peaks and dips, are left out.", "A reflectance is a flat surface's at normal incidence, and the colour is that of its mirror reflection in daylight. They and ε are means over polarisations. The film is free-standing and has that mean ε, and the sunlight is AM1.5G. The sphere is far smaller than the wavelength, and a value for a range is a mean over photon energy. The dip is the lowest clear local minimum from 390 to 750 nm, and its place is only rough.", "The lowest plasmon is taken as the first energy at which ε₁ rises through zero with an ε₂ under 2, or under 5 if that zero is sharp. The strongest peak of energy loss can lie far higher. Over 8 eV ε₁ often grazes zero, so the plasmon can be many eV wide, and another zero could have counted. Its energy hasn't been tested against measurement."], "structure": {"cell": {"a": 4.208, "c": 11.319}, "sites": [["Sr", "2g", 0, 0.5, 0.2636], ["Mg", "1a", 0, 0, 0], ["Pt", "1b", 0.5, 0.5, 0], ["Pt", "2g", 0, 0.5, 0.6318], ["Zn", "1c", 0.5, 0.5, 0.5], ["Zn", "1d", 0, 0, 0.5], ["Zn", "2g", 0, 0.5, 0.8569]], "relaxed_in": "r²SCAN", "starting_structure": "a calculated one from the Alexandria database"}, "values": {"unscreened_plasma_energy_of_free_electrons_eV": 4.17, "least_unscreened_plasma_energy_over_polarisations_eV": 3.79, "polarisation_of_plasmon_and_onset": "across c", "lowest_plasmon_eV": 11.59, "interband_onset_eV": null, "reflectance_percent": {"450 nm": 52, "550 nm": 64, "633 nm": 66, "650 nm": 65}, "permittivity_at_633_nm": {"ε1": -10, "ε2": 18}, "dip_in_reflectance": {"wavelength_nm": 700, "reflectance_percent": 63}, "interband_ε2": {"0.5 eV": 102, "0.75 eV": 58, "1 eV": 36, "1.25 eV": 25, "1.5 eV": 22, "2 eV": 16, "3 eV": 8.8, "5 eV": 3.7}, "plasmonic_quality_−ε1/ε2_at_633_nm": 0.59, "colour_CIELAB": {"L*": 84, "a*": 0, "b*": 10, "C*": 10}, "sunlight_absorbed_by_an_opaque_piece_percent": 34, "daylight_through_a_10_nm_film_percent": 33, "width_of_hyperbolic_range_eV": 0.0, "absorption_of_a_small_sphere_in_water_um2_per_um3": {"400 to 700 nm": 24, "700 to 1350 nm": 5.3}, "mean_interband_ε2_from_800_to_2500_nm": 43}, "ground_state": {"method": "r²SCAN", "program": "dft", "energy_above_hull_meV_per_atom": 49, "magnetic_order": "none"}, "notes_on_the_results": {"notes": ["The free electrons' plasma energy is 4.17 eV (4.4 across c and 3.8 along c). The plasmon is given for light polarised across c, where the crystal conducts best. That polarisation's ε₁ first rises through zero at 6.55 eV, but with an ε₂ of 2.1 that is too damped to count as a plasmon. With such a loss a zero counts only if its width is under a fifth of its energy, and this one's width is 1.83 eV. The lowest zero that is sharp, or has little loss, is the plasmon at 11.59 eV.", "For light polarised across c, the ε₂ of the transitions between bands is already over 1 at 0.3 eV, the lowest energy that is looked at, so no onset is given. A clear window, in which it stays under 1 just above the plasmon, is looked for only where the plasmon lies under 5 eV.", "At 633 nm, depending on the polarisation, it reflects 63% across c and 71% along c, a contrast of 9 points by the unrounded values.", "The absorption of a small sphere of it in water has no strong, clear peak between 0.5 and 5 eV, but rises to 135 μm² per μm³ by 5 eV. The sphere's plasmon needs ε₁ near −3.5 and a small ε₂.", "From 6.56 eV to 6.71 eV, ε₁ is negative for one polarisation and positive for another, and that is the widest of several such stretches. But to count as hyperbolic it has to be larger in size than ε₂ in both, and no such range is 0.05 eV wide. Within that stretch it comes nearest at 6.62 eV, where ε is 0.14 + 2.2i across c and −0.12 + 2.0i along c."]}, "run_times": {"this_property": ["r²SCAN single point with independent-particle optics (10 atoms, 300 k-points, 75-point k-mesh for the optics, 153 bands, k·p interpolation between the k-points): 91 s on 4 vCPUs (AMD EPYC)."]}}